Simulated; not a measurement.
{"formula": "NiPt3", "space_group": "R-3m", "property": "electric field gradients and quadrupole couplings", "method": {"name": "r²SCAN", "program": "our DFT code", "known_error": "These runs use our DFT code's usual PAW data, as the ground state did."}, "notes": ["The gradients are for atoms at rest. Vzz is the tensor's principal value of largest size. A coupling is the size of eQVzz/h, for the isotope's tabulated quadrupole moment Q (Stone, IAEA, INDC(NDS)-0833, 2021). A site's number counts its element's sites in the structure's order.", "Spin–orbit coupling is left out, which can move the gradients at and beside Pt. In our tests it moved some heavy elements' by next to nothing, and Bi's in Bi₂Se₃ by over half.", "The gradients are those of the magnetic state, whose order, uneven filling of the orbitals or slight distortion can give a site a gradient or an asymmetry that the structure's symmetry forbids. Where it makes a site's atoms differ, the largest is given. An NQR line leaves out the hyperfine field of that order, which would split it.", "The remaining notes are on the crystal's structure and ground state.", "r²SCAN can give a metal moments that are too large, or that the real one lacks, and can choose the wrong order."], "caution": "Some of these results are doubtful; see the notes after them.", "structure": {"cell": {"a": 2.737, "c": 26.672}, "sites": [["Ni", "3a", 0, 0, 0], ["Pt", "3b", 0, 0, 0.5], ["Pt", "6c", 0, 0, 0.2565]], "relaxed_in": "r²SCAN", "starting_structure": "a calculated one from the Alexandria database"}, "values": {"sites": {"Ni": {"Vzz_1e21_V_per_m2": -1.42, "asymmetry": 0.0, "isotope": "61Ni", "quadrupole_coupling_size_MHz": 5.56, "highest_NQR_line_MHz": 2.78}, "Pt1": {"Vzz_1e21_V_per_m2": -5.02, "asymmetry": 0.0, "Vzz_axis": "along c"}, "Pt2": {"Vzz_1e21_V_per_m2": 1.62, "asymmetry": 0.0, "Vzz_axis": "along c"}}}, "ground_state": {"method": "r²SCAN", "program": "our DFT code", "energy_above_hull_meV_per_atom": 3, "magnetic_order": "ferromagnetic", "kind_of_order_is_decided_in_this_method": false}, "notes_on_the_results": {"notes": ["At Pt2, a coarser mesh of k-points changes the gradient by 5%.", "By Löwdin's projections in our DFT code, Pt1's d orbitals hold 9.00 electrons, and dxy + dx²−y² − (dxz + dyz)/2 − dz² is −0.20, with z along the axis of Vzz; Pt2's d orbitals hold 8.98 electrons, and dxy + dx²−y² − (dxz + dyz)/2 − dz² is −0.09, with z along the axis of Vzz. These counts move charge from anions to cations, so they compare only between sites with like neighbours, and to about 0.03 electron. A positive imbalance makes Vzz more positive, but uneven p orbitals, which aren't counted, often outweigh it.", "The gradient at Pt1 and Pt2 is what is left of large parts that cancel.", "The gradient at Ni is less sure than the known error says. In our repeats of gradients over 0.3 × 10²¹ V/m² that passed our other checks, our DFT code's and VASP's sizes differed by over a quarter at 17 of 48 sites of Ni, against 4% of the sites of most other elements.", "At Ni, a coarser mesh of k-points may change the gradient by up to a quarter, or by 0.04 × 10²¹ V/m² where it is small.", "We haven't compared a gradient at Pt1 and Pt2 with measurement, so the known error doesn't cover it.", "The remaining notes are on the crystal's structure and ground state.", "The magnetic order is undecided, since the lowest states are too close to rank with confidence."]}, "run_times": {"this_property": ["Our DFT code, r²SCAN single point with electric field gradients (4 atoms, 21,296 k-points, spin-polarised): 93 s on 16 vCPUs (Intel Xeon).", "Our DFT code, r²SCAN single point with electric field gradients on a coarser k-mesh as a check (4 atoms, 6,912 k-points, spin-polarised): 2.8 min on 4 vCPUs (Intel Xeon).", "Our DFT code, r²SCAN single point (4 atoms, 3,456 k-points, spin-polarised): 1.7 min on 4 vCPUs (AMD EPYC).", "Together these used 43 vCPU-minutes."]}}